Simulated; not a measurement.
{"formula": "YbSe", "space_group": "Fm-3m", "property": "the elastic constants, and the bulk, shear and Young's moduli", "method": {"name": "small strains, starting from the crystal as relaxed in BEEF-vdW", "program": "VASP 6.6.1", "run_in": "BEEF-vdW", "as_run": ["VASP strained the relaxed crystal, in BEEF-vdW."], "in_general": "The cell is strained slightly along each independent direction, its atoms are relaxed, and the elastic constants are read from the stresses, in the ground state's own method and magnetic order. The moduli are Hill's means for a dense polycrystal at 0 K. They say how a perfect crystal gives at first, and nothing of when it yields or breaks. Our DFT code, VASP or ABINIT gives the forces and stresses, and our own scripts fit the constants to them. Outside our DFT code they also relax the atoms, and they correct VASP's stress for its cutoff."}, "notes": ["VASP strained the relaxed crystal, in BEEF-vdW."], "structure": {"cell": {"a": 5.955}, "sites": [["Yb", "4a", 0, 0, 0], ["Se", "4b", 0.5, 0.5, 0.5]], "relaxed_in": "BEEF-vdW", "starting_structure": "a measured one from the Crystallography Open Database"}, "values": {"bulk_modulus_in_GPa": 43, "shear_modulus_in_GPa": 35, "Young's_modulus_in_GPa": 83}, "notes_on_the_results": {"notes": ["Elastic constants in GPa (atoms relaxed under strains of about 2%): C₁₁ = 111, C₁₂ = 8.2, C₄₄ = 27.3.", "A polycrystal, by Hill's mean: bulk modulus 42.6 GPa, shear modulus 35.3 GPa, Young's modulus 83.0 GPa, Poisson's ratio 0.18."]}, "run_times": {"this_calculation": ["The learned potential PET-OMat, finite-difference Hessian to precondition DFT's relaxation, 2 runs (2 atoms): 1 s each on 4 vCPUs (AMD EPYC).", "VASP, BEEF-vdW relaxation in a fixed cell for the elastic constants, 2 runs (2 atoms, 19×19×19 k-mesh, 1 step): 2.5 to 3.3 min each on 16 vCPUs (Intel Xeon).", "Together these used 93 vCPU-minutes."]}}